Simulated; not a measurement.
{"formula": "Ni8Zn2In", "space_group": "C2/m", "property": "Bader charges", "method": {"name": "r²SCAN, with Bader's analysis of the density", "program": "our DFT code", "known_error": "In our tests on over 100 crystals, our DFT code's and VASP's mean charges of an element differed by 0.01 e in the median, and by about 0.3 e at most, in perchlorates, where our DFT code's match a calculation with all the electrons."}, "notes": ["A Bader charge is not an oxidation state: in a salt it's usually smaller, and in an alloy it also counts how the atoms share the space.", "Our own script averages the atoms' charges, and gives any maximum of the density on a bond between two like atoms of a non-metal or metalloid to those atoms.", "Electrons between the atoms, as in an electride, count as an atom's unless the density has a maximum there."], "caution": "The crystal's structure or ground state is in some doubt; see the notes after the results.", "structure": {"cell": {"a": 12.919, "b": 3.623, "c": 5.685, "beta": 105.47}, "sites": [["Ni", "4i", 0.0921, 0, 0.4673], ["Ni", "4i", 0.1849, 0, 0.91], ["Ni", "4i", 0.3582, 0, 0.8072], ["Ni", "4i", 0.4543, 0, 0.2871], ["Zn", "4i", 0.2736, 0, 0.3554], ["In", "2a", 0, 0, 0]], "relaxed_in": "r²SCAN", "starting_structure": "a calculated one from the Alexandria database"}, "values": {"mean_charges_e": {"Ni": -0.13, "Zn": 0.27, "In": 0.51}, "mean_basin_volumes_Å3": {"Ni": 11.5, "Zn": 10.9, "In": 14.0}}, "ground_state": {"method": "r²SCAN", "program": "our DFT code", "energy_above_hull_meV_per_atom": 60, "magnetic_order": "ferromagnetic", "kind_of_order_is_decided_in_this_method": false}, "notes_on_the_results": {"notes": ["The remaining notes are on the crystal's structure and ground state.", "The magnetic order is undecided, since the lowest states are too close to rank with confidence. DFT often gives a metal weak moments that the real one lacks, so this one's may not be real."]}, "run_times": {"this_property": ["Our DFT code, r²SCAN single point with Bader charges (11 atoms, 800 k-points, spin-polarised): 2.0 min on 16 vCPUs (AMD EPYC)."]}}